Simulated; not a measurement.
{"material": "amorphous SiO₂/largely crystalline HfO₂ with an oxide layer of 50% Li and 50% Nb", "family": "dipole layers between amorphous silica and largely crystalline hafnia", "design": {"dopant": "Li", "codopant": "Nb", "share": 50}, "added_cations_1e14_per_cm2": {"Li": 3.63, "Nb": 3.63}, "method": "Learned potentials made this structure. NEP89 quenched the two films, and PET-MAD relaxed them, and then, with every mass set to 25 u, melted the middle of the stack at 5000 K, held it at 3200 K for 4.5 ps, cooled it to 1400 K in 9 ps and then to 100 K, and relaxed it. r²SCAN at 500 eV (PAW, Γ point, dipole correction) then relaxed it for up to 12 steps, towards 0.12 eV/Å. Atoms tagged 0 stayed where the potentials put them, and those tagged 2 moved as one body. The undoped stacks' and crystalline oxides' values were calculated beforehand in the DFT code, with the same PAW files. A threshold shift is the vacuum step of a blank, which is the same stack with a layer of HfO₂, less this stack's.", "check_against_measurements": "This method missed its check: for six elements, differences between mean shifts were 0.32 V off, where 0.25 was allowed and predicting no change gives 0.44. That supports a large change's direction, and not its size. The other quantities are unchecked. No measured shift was compared for Li. No measured shift was compared for Nb.", "limits": "There is no silicon channel, gate metal or fixed charge, and the layer was put at the interface by hand. The potentials have no explicit long-range electrostatics. PET-MAD's energies favour large dipoles more than r²SCAN's do, so it probably exaggerates differences between layers. The slab's free faces can set its gap. The melt's height is fixed by an assumed volume for each oxide, which the added thickness mostly repeats.", "note": "This is one small glass. Its step scatters from glass to glass by 0.6 to 1.2 V, depending on the layer, so only the mean of many is a prediction. A state's shares are as the DFT code divides it among the atoms, and another division would give other shares.", "zero_of_the_shifts": "The blank only adds HfO₂ to HfO₂, which should shift nothing, yet its vacuum step lies 0.26 ± 0.05 V from that of the stack with no layer, for an unknown cause. So the zero of these shifts is unsure by about that much, and those from the blank were mostly more negative than the measured ones.", "threshold_shift_of_all_cells_V": {"mean": -0.575, "standard_error": 0.079, "cells": 125, "mean_from_the_stack_with_no_layer": -0.315}, "r2SCAN": {"vacuum_step_hafnia_less_silica_eV": -1.716, "slab_gap_eV": 1.641, "highest_filled_state_shares": {"Si": 0.04, "O": 0.94, "Hf": 0.0, "Nb": 0.0, "Li": 0.03}, "lowest_empty_state_shares": {"Si": 0.01, "O": 0.31, "Hf": 0.03, "Nb": 0.65, "Li": 0.0}, "threshold_shift_V": 0.176, "largest_force_left_eV_per_angstrom": 0.068, "dopants": {"Li": {"effective_coordination_number": 2.58, "oxygen_bond_angstrom": 1.927, "share_of_its_oxygens_on_Si": 0.45, "share_of_its_oxygens_on_Hf": 0.45}, "Nb": {"effective_coordination_number": 4.95, "oxygen_bond_angstrom": 1.942, "share_of_its_oxygens_on_Si": 0.37, "share_of_its_oxygens_on_Hf": 0.53}}, "Si_O_Si_bridges": 43, "oxygens_on_one_Si": 10, "O_O_bonds": 0}, "structure_from_the_learned_potentials": {"cell_angstrom": [10.5, 10.5, 29.0], "elements": "Si O Si O O O O Si Si Si O Si Si O O O O O Si O O O Si Si O O Si O O Si Si O Si O O O O O Si O O Si O O O O O Si Si O O O O Si Si O O O O O O Si Si O O O O Si O Si O O O Hf Hf O Hf Hf O Hf Hf O O O O O O O O O Hf Hf Hf O O O O O O O Hf Hf Hf Hf O O O O Hf O O O Hf O O Hf O O O O O Hf O O O O O Hf O O O O Hf O Hf Hf Hf Hf O O O O O Hf O Nb Nb Li O O O Li O O Li O O O Nb O Li O Nb O", "tags": "11111001000011011001110101010110000100111000010100101100000111001011101122211121121121111122211112121112121211111212221211212212111211111211122111111111111111111111", "positions_angstrom": [[6.089, 6.116, 9.724], [6.241, 7.29, 13.481], [1.084, 4.034, 10.691], [5.483, 10.427, 11.954], [4.256, 6.35, 12.006], [4.228, 0.771, 6.234], [3.615, 0.023, 8.588], [1.003, 6.775, 10.102], [8.544, 1.323, 6.35], [1.654, 8.799, 6.854], [7.317, 7.693, 6.331], [6.32, 3.353, 6.386], [5.791, 6.043, 12.553], [7.616, 3.472, 10.064], [10.498, 6.438, 8.775], [6.742, 6.105, 11.211], [9.589, 2.056, 10.958], [3.289, 8.769, 6.685], [4.272, 9.977, 7.203], [4.955, 7.337, 9.745], [0.58, 0.718, 12.547], [2.023, 7.083, 17.558], [1.027, 1.058, 6.065], [6.131, 3.226, 9.408], [3.034, 5.487, 8.251], [7.276, 0.447, 10.089], [7.544, 6.204, 6.973], [1.692, 5.506, 10.873], [8.376, 9.32, 8.214], [4.129, 10.056, 12.752], [8.815, 3.479, 11.157], [3.107, 3.1, 7.36], [0.102, 6.146, 7.195], [7.594, 2.522, 5.801], [7.888, 10.376, 5.934], [7.036, 1.859, 12.428], [9.104, 5.886, 6.666], [1.35, 9.315, 8.395], [1.823, 1.752, 12.901], [9.758, 10.25, 10.12], [10.009, 4.463, 10.737], [2.081, 4.222, 7.895], [1.308, 1.248, 7.67], [0.946, 4.78, 6.888], [2.177, 1.953, 5.287], [1.64, 3.025, 11.856], [8.712, 1.345, 7.994], [3.779, 7.506, 10.938], [7.343, 9.203, 6.934], [6.665, 4.953, 6.393], [2.453, 7.583, 9.972], [1.139, 9.95, 5.807], [3.578, 8.838, 11.831], [6.298, 1.086, 11.215], [8.544, 0.18, 9.118], [5.803, 9.532, 7.326], [6.145, 2.661, 7.864], [0.892, 7.412, 6.545], [7.179, 6.339, 8.552], [8.5, 3.92, 12.692], [1.404, 3.501, 9.216], [0.112, 0.814, 10.985], [2.012, 0.276, 8.782], [4.918, 3.121, 5.549], [3.187, 0.886, 12.746], [10.025, 1.533, 5.705], [1.574, 0.787, 10.232], [7.378, 7.684, 14.588], [5.386, 2.151, 10.374], [3.613, 2.255, 6.06], [5.41, 4.668, 9.464], [0.222, 5.774, 13.395], [1.951, 9.558, 21.864], [8.957, 7.886, 22.995], [0.218, 5.45, 21.386], [0.313, 6.219, 19.44], [8.968, 2.573, 20.777], [8.959, 2.75, 16.761], [8.966, 4.46, 21.892], [3.713, 5.655, 17.257], [5.442, 7.856, 19.3], [7.207, 6.642, 23.122], [5.527, 9.778, 17.777], [7.2, 1.027, 20.57], [5.455, 1.494, 22.569], [1.958, 1.261, 18.957], [7.104, 8.914, 19.666], [3.736, 6.253, 19.388], [0.028, 4.058, 15.958], [1.953, 4.528, 17.638], [3.698, 0.159, 22.402], [7.199, 0.158, 22.413], [5.454, 7.895, 22.988], [3.628, 8.978, 19.416], [3.686, 3.526, 20.345], [1.369, 8.536, 14.026], [3.266, 9.558, 16.767], [3.709, 9.081, 23.705], [0.342, 6.936, 15.796], [8.957, 1.49, 22.585], [0.084, 0.41, 18.497], [1.897, 2.935, 16.305], [3.79, 0.458, 18.494], [3.718, 5.453, 21.385], [5.422, 7.173, 17.366], [1.956, 1.494, 22.567], [7.061, 6.282, 19.404], [1.946, 6.988, 21.188], [7.278, 5.629, 17.372], [3.846, 0.981, 20.576], [8.939, 1.818, 18.733], [7.161, 1.451, 16.88], [1.96, 2.508, 20.747], [5.468, 4.467, 21.882], [3.627, 7.252, 15.655], [0.196, 0.156, 22.412], [5.448, 6.987, 21.182], [3.707, 6.64, 23.125], [8.906, 4.467, 17.874], [0.203, 9.076, 23.713], [0.293, 1.731, 16.918], [7.186, 0.346, 18.615], [7.197, 9.079, 23.713], [3.749, 4.139, 15.862], [1.966, 4.464, 21.883], [0.208, 6.636, 23.131], [7.211, 3.556, 20.355], [7.222, 5.451, 21.384], [0.239, 3.518, 20.344], [5.446, 4.568, 17.752], [0.72, 9.573, 16.865], [5.456, 9.559, 21.853], [5.424, 2.788, 16.731], [0.346, 8.96, 19.477], [0.124, 5.633, 17.383], [8.953, 8.014, 19.32], [5.454, 2.579, 20.784], [1.953, 7.89, 22.993], [8.96, 6.976, 17.692], [7.213, 3.894, 15.98], [0.059, 0.98, 20.58], [8.96, 6.983, 21.187], [8.951, 9.554, 21.867], [1.971, 7.806, 19.407], [8.768, 8.051, 13.802], [4.793, 8.744, 16.001], [7.174, 3.069, 13.953], [3.605, 7.086, 8.251], [8.853, 9.815, 18.182], [5.421, 1.79, 18.737], [6.751, 8.978, 15.393], [4.302, 3.758, 14.083], [5.591, 2.294, 14.705], [0.164, 7.596, 11.269], [10.22, 4.099, 14.027], [8.568, 2.112, 14.773], [3.579, 1.788, 16.903], [1.795, 2.445, 14.353], [10.493, 7.474, 13.184], [4.398, 9.582, 14.29], [7.374, 0.361, 15.3], [7.521, 6.447, 15.576], [1.618, 8.314, 15.94], [5.863, 4.626, 13.327]]}, "structure_after_r2SCAN": {"cell_angstrom": [10.5, 10.5, 29.0], "elements": "Si O Si O O O O Si Si Si O Si Si O O O O O Si O O O Si Si O O Si O O Si Si O Si O O O O O Si O O Si O O O O O Si Si O O O O Si Si O O O O O O Si Si O O O O Si O Si O O O Hf Hf O Hf Hf O Hf Hf O O O O O O O O O Hf Hf Hf O O O O O O O Hf Hf Hf Hf O O O O Hf O O O Hf O O Hf O O O O O Hf O O O O O Hf O O O O Hf O Hf Hf Hf Hf O O O O O Hf O Nb Nb Li O O O Li O O Li O O O Nb O Li O Nb O", "tags": "11111001000011011001110101010110000100111000010100101100000111001011101122211121121121111122211112121112121211111212221211212212111211111211122111111111111111111111", "positions_angstrom": [[6.046, 6.13, 9.676], [6.034, 7.288, 13.412], [1.056, 4.025, 10.642], [5.448, 10.391, 11.849], [4.141, 6.323, 11.886], [4.228, 0.771, 6.234], [3.615, 0.023, 8.588], [0.964, 6.76, 10.096], [8.544, 1.323, 6.35], [1.654, 8.799, 6.854], [7.317, 7.693, 6.331], [6.32, 3.353, 6.386], [5.656, 6.035, 12.456], [7.572, 3.47, 9.995], [10.498, 6.438, 8.775], [6.667, 6.136, 11.172], [9.532, 2.029, 10.923], [3.289, 8.769, 6.685], [4.272, 9.977, 7.203], [4.91, 7.346, 9.655], [0.526, 0.69, 12.516], [1.827, 6.966, 17.259], [1.027, 1.058, 6.065], [6.076, 3.24, 9.382], [3.034, 5.487, 8.251], [7.231, 0.432, 10.015], [7.544, 6.204, 6.973], [1.666, 5.486, 10.839], [8.376, 9.32, 8.214], [4.075, 10.044, 12.608], [8.774, 3.467, 11.066], [3.107, 3.1, 7.36], [0.102, 6.146, 7.195], [7.594, 2.522, 5.801], [7.888, 10.376, 5.934], [6.995, 1.836, 12.304], [9.104, 5.886, 6.666], [1.35, 9.315, 8.395], [1.777, 1.714, 12.808], [9.73, 10.215, 10.126], [9.976, 4.431, 10.646], [2.081, 4.222, 7.895], [1.308, 1.248, 7.67], [0.946, 4.78, 6.888], [2.177, 1.953, 5.287], [1.587, 3.004, 11.802], [8.712, 1.345, 7.994], [3.715, 7.496, 10.825], [7.343, 9.203, 6.934], [6.665, 4.953, 6.393], [2.386, 7.568, 9.894], [1.139, 9.95, 5.807], [3.518, 8.833, 11.706], [6.24, 1.063, 11.113], [8.544, 0.18, 9.118], [5.803, 9.532, 7.326], [6.145, 2.661, 7.864], [0.892, 7.412, 6.545], [7.179, 6.339, 8.552], [8.403, 3.939, 12.578], [1.396, 3.474, 9.184], [0.072, 0.797, 10.96], [2.012, 0.276, 8.782], [4.918, 3.121, 5.549], [3.15, 0.877, 12.62], [10.025, 1.533, 5.705], [1.539, 0.789, 10.219], [7.284, 7.606, 14.42], [5.318, 2.152, 10.322], [3.613, 2.255, 6.06], [5.364, 4.682, 9.436], [0.227, 5.588, 13.224], [1.781, 9.438, 21.568], [8.787, 7.767, 22.698], [0.048, 5.33, 21.089], [0.144, 6.133, 19.148], [8.798, 2.463, 20.495], [8.811, 2.677, 16.532], [8.797, 4.341, 21.595], [3.565, 5.555, 16.987], [5.295, 7.763, 19.035], [7.038, 6.522, 22.826], [5.38, 9.676, 17.518], [7.036, 0.912, 20.285], [5.285, 1.374, 22.272], [1.807, 1.281, 18.594], [6.961, 8.809, 19.383], [3.566, 6.156, 19.099], [-0.11, 3.983, 15.751], [1.808, 4.446, 17.417], [3.528, 0.039, 22.105], [7.029, 0.038, 22.116], [5.285, 7.775, 22.691], [3.468, 8.867, 19.146], [3.52, 3.418, 20.058], [1.335, 8.497, 13.821], [3.15, 9.423, 16.54], [3.54, 8.961, 23.408], [0.197, 6.922, 15.446], [8.788, 1.371, 22.288], [-0.071, 0.311, 18.218], [1.758, 2.794, 16.198], [3.632, 0.353, 18.212], [3.548, 5.333, 21.088], [5.317, 7.068, 17.11], [1.787, 1.375, 22.27], [6.908, 6.178, 19.139], [1.776, 6.868, 20.891], [7.12, 5.525, 17.129], [3.64, 0.87, 20.283], [8.772, 1.717, 18.471], [7.006, 1.346, 16.606], [1.789, 2.403, 20.46], [5.298, 4.347, 21.585], [3.514, 7.161, 15.415], [0.027, 0.037, 22.115], [5.278, 6.867, 20.885], [3.537, 6.52, 22.828], [8.764, 4.402, 17.64], [0.033, 8.957, 23.416], [0.095, 1.613, 16.636], [7.045, 0.244, 18.328], [7.027, 8.96, 23.416], [3.61, 4.029, 15.654], [1.797, 4.345, 21.586], [0.038, 6.516, 22.835], [7.041, 3.441, 20.068], [7.053, 5.331, 21.088], [0.065, 3.413, 20.059], [5.287, 4.469, 17.52], [0.637, 9.514, 16.641], [5.286, 9.44, 21.556], [5.268, 2.696, 16.475], [0.208, 8.866, 19.215], [-0.028, 5.582, 17.065], [8.822, 7.917, 19.04], [5.285, 2.464, 20.497], [1.784, 7.77, 22.696], [8.814, 6.909, 17.404], [7.057, 3.809, 15.787], [-0.066, 0.878, 20.288], [8.79, 6.864, 20.89], [8.781, 9.434, 21.57], [1.814, 7.688, 19.115], [8.651, 7.921, 13.603], [4.724, 8.633, 15.775], [7.056, 3.071, 13.785], [3.594, 7.081, 8.13], [8.718, 9.72, 17.91], [5.262, 1.672, 18.473], [6.703, 8.899, 15.26], [4.14, 3.665, 13.862], [5.451, 2.258, 14.459], [0.118, 7.538, 11.271], [10.131, 3.945, 13.834], [8.474, 2.092, 14.564], [3.47, 1.637, 16.61], [1.737, 2.381, 14.256], [10.428, 7.292, 13.17], [4.34, 9.565, 14.142], [7.314, 0.293, 15.0], [7.417, 6.313, 15.332], [1.558, 8.279, 15.692], [5.733, 4.604, 13.194]]}, "run_times": ["melt and quench of 2 cells with the learned potential PET-MAD, 64 runs (164 atoms): 2,127 to 5,883 s each on 4 vCPUs (AMD EPYC, Intel Xeon).", "r²SCAN relaxation, 125 runs (164 atoms): 100 to 627 s each on 16 vCPUs (AMD EPYC, Intel Xeon).", "HSE06 single point, 4 runs (164 atoms): 667 to 823 s each on 16 vCPUs (AMD EPYC, Intel Xeon)."]}